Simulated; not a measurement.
{"formula": "Fr2NaEuF6", "space_group": "Fm-3m", "property": "magnetic ground state among collinear orders", "method": {"name": "r²SCAN", "program": "dft", "known_error": "On compounds whose moments are Eu's in our tests, it told rightly whether a magnet has a net moment or is an antiferromagnet in 40 of 65, gave a net moment to 25 of the 51 antiferromagnets, and gave moments to all 6 that have no magnetic order."}, "notes": ["The moments are spins alone, and a site's is that within a sphere whose radius is about 0.4 of its atom's shortest bond.", "The values with spin–orbit coupling rest on a further run, with no atom moved and the spins started along c. All the others leave it out.", "Nearly all the compounds of Fr from which the hull is built are copies of like elements' compounds, so a missing competing phase is likelier than usual.", "r²SCAN puts Eu's filled 4f levels too high, which narrows the gap of a compound of divalent Eu or closes it, and its volume can be 5% too small. It also binds trivalent Eu too weakly, by about 0.6 eV for each Eu atom beyond its usual error, in our test against measurement.", "Beside the open 4f shell of trivalent Ce, Eu or Yb, the gap in r²SCAN usually opens at the 4f levels, and was 4 to 8 times too narrow in our tests on five oxides.", "With spin–orbit coupling a gap in r²SCAN is usually too narrow, so it needn't be nearer the real one than the gap without."], "caution": "Some of these results are doubtful; see the notes after them.", "values": {"magnetic_order": "ferromagnetic", "kind_of_order_is_decided_in_this_method": false, "net_moment_μB_per_formula_unit": 6.0, "magnetisation_T": 0.36, "site_moments_μB": {"Eu": 5.88}, "with_spin_orbit": {"sizes_of_spin_moments_μB": {"Eu": 5.85}, "net_spin_moment_μB_per_formula_unit": 5.97}, "without_it_on_the_same_k_points": {"sizes_of_spin_moments_μB": {"Eu": 5.88}, "net_spin_moment_μB_per_formula_unit": 6.0}, "list_of_orders_from_another_structure_or_filling": [{"order": "spins opposed in 2/3 of the Eu–Eu pairs at 6.49 Å", "energy_meV_per_magnetic_atom": -0.2}, {"order": "parallel spins", "energy_meV_per_magnetic_atom": 0}, {"order": "spins opposed in 1/3 of the Eu–Eu pairs at 6.49 Å", "energy_meV_per_magnetic_atom": 0.0}, {"order": "spins opposed in all of the Eu–Eu pairs at 6.49 Å", "energy_meV_per_magnetic_atom": 0.0}]}, "structure": {"cell": {"a": 9.207}, "sites": [["Fr", "8c", 0.25, 0.25, 0.25], ["Na", "4a", 0, 0, 0], ["Eu", "4b", 0.5, 0.5, 0.5], ["F", "24e", 0.257, 0, 0]], "relaxed_in": "r²SCAN", "starting_structure": "a guess, made by putting other elements into another crystal's structure, with its cell estimated from like compounds, by learned potentials and a fit to DFT's volumes"}, "ground_state": {"method": "r²SCAN", "program": "dft", "energy_above_hull_meV_per_atom": 0}, "notes_on_the_results": {"notes": ["By their coarse meshes of k-points, the list's energies can be several meV off.", "The runs in the list of orders had another structure, spin state or filling of the orbitals than the ground state, so their energies don't measure the coupling of its spins.", "The lowest orders that were compared lie within 1 meV per magnetic atom of each other, so in this method the crystal would order only below about 10 K, if at all, unless other pairs of spins couple more strongly.", "Its Eu has a moment of about 6 μB, which marks it as trivalent, or nearly so. The real trivalent ion has no moment in its ground state, since its orbital moment, which is left out here, cancels its spin. r²SCAN also puts its one empty majority-spin 4f level at or just above the Fermi level, which closes any real gap or makes it far too narrow.", "The magnetic order is undecided, since the lowest states are too close to rank with confidence. One of them has opposed spins and no net moment, and the values are for another.", "This is the lowest state found from 11 collinear starts. The list's distances and energies, per Eu, are from rougher runs with fewer k-points, on one structure close to the final one. With the two compared states relaxed and with the full k-points, the best other state lies within 0.1 meV per Eu of it.", "Parallel spins gain 400 meV per Eu on leaving the crystal's symmetry, under which the electrons share a degenerate level's orbitals equally. That comes from filling some of those orbitals rather than others, together with the distortion, and mostly from the filling if the atoms hardly move.", "Spin–orbit coupling, which the search of orders leaves out, splits an f shell's levels by itself, so the real crystal may gain nothing by distorting.", "A distortion to a lower symmetry strains the crystal by up to 0.5% and shifts atoms by up to 0.02 Å, which is averaged out in the structure that is given."]}}